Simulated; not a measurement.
{"material": "V on AlGaAs₂(110)", "family": "semiconductors under one contact", "design": {"semiconductor": "AlGaAs2", "face": "(110)", "contact": "V"}, "name": "V on AlGaAs₂(110)", "semiconductor": "AlGaAs2", "semiconductor_face": "(110)", "contact": "V", "contact_structure": "bcc", "contact_space_group": "Im-3m", "spin": "none, so any magnetic order is left out", "terminating_element": null, "segregated_element": null, "method": "Periodic cells of alternating semiconductor and contact, each with two interfaces and its own orientation of the contact, which takes the strain. The learned potential PET-MAD chose each cell's endings and arrangement. Our DFT code then relaxed all but the semiconductor's middle in r²SCAN (PAW, 480 eV). A barrier joins r²SCAN's Fermi level to the bulk's HSE06 band edges through the electrostatic potential in that middle, with spin–orbit coupling in the valence edge. It and the interface energy are means of the cell's two interfaces. The interface energy is against the bulk semiconductor and the strained contact, whose strain energy is the learned potential's, at the chemical potentials given, and against the pure element for any added atoms. A relaxation has settled once its forces are under 0.12 eV/Å and the next step promises under 0.03 eV, or once they are under 0.35 eV/Å and two steps have gained under 0.03 eV.", "check_against_measurements": {"summary": "The calculated electron barriers were compared with 84 published values, for cleanly laid metals and a few silicides on 16 semiconductors, and their difference between two semiconductors under one contact was 0.42 eV off (root mean square), or 0.38 eV without two partly finished cases. Diamond, SiC, GaN and ZnO were then set aside, as their barriers had been 0.6 to 1.2 eV off in separate checks of changing the contact, and on the other eleven it was 0.30 eV off, against 0.58 eV for predicting none, with barriers that were 0.16 eV too low on average, and nearly 0.4 eV on ZnS, ZnTe and CdTe. The difference between two contacts on one III–V crystal was worse than predicting none, and so was that between two nitrides or other such compounds on Si or Ge. On Ge, counting a later comparison, six of the seven contacts that were calculated under 0.35 eV measure 0.49 to 0.60. The ordered alloys, InAs, GaSb, AlSb, AlP, BP, BAs, BeTe, CdSe, the polar faces of CdS, compound contacts on any of these but Si and Ge, hole barriers, interface energies and the effect of changing the face are unchecked.", "properties": {"electron barrier": {"bar": "missed, with an error in a change of 0.42 eV, against a bar of 0.40 and 1.50 for predicting no change, once two partly finished cases are counted", "least_change_taken_as_resolved": "0.45 eV"}}, "failed": {"a barrier's change between two contacts on one III–V crystal": "an error in a change of 0.22 eV, against a bar of 0.40 and 0.17 for predicting no change", "a barrier's change between two nitrides or other such compounds on Si or Ge": "an error in a change of 0.36 eV, against a bar of 0.40 and 0.26 for predicting no change"}}, "notes": ["arsenic's chemical potential is against its layers as r²SCAN relaxed them, which lie much further apart than in grey arsenic", "every interface is clean and at 0 K; the search lets the outer 3 to 4 Å of each crystal mix, which for a reactive metal can take up most or all of the contact, as that may be only 11 Å thick", "the search is short and can miss the lowest arrangement, and the barriers have no image lowering or band bending", "the k-mesh is shifted to leave out the zone's centre, so states at a band's very edge aren't sampled; a negative barrier means that the Fermi level lies in the band, and its size is rough", "VASP supplied the band edges' small steps from the k-mesh to the true extrema, and the spin–orbit shift", "AlGaAs₂ is an ordered crystal, which stands for the alloy with equal parts", "a parent compound's calculated gap is 0.2 to 0.4 eV too narrow, so this crystal's is probably narrower than the real alloy's"], "caution": "Some of these results are doubtful; see the notes after them.", "electron_barrier_eV": 0.66, "hole_barrier_eV": 1.08, "hse06_band_gap_eV": 1.74, "interface_energy_J_per_m2": 0.62, "values_are": "means over the cells", "cells_without_a_result": 0, "barrier_standard_error_eV": 0.07, "barrier_standard_error_is": "from the 0.14 eV by which such a contact's cells usually scatter", "chemical_potentials_against_the_elements_eV": {"Al": -0.71, "Ga": -0.71, "As": -0.36, "V": 0.0}, "cells": [{"contact_face": "(211)", "contact_strains_percent": [4.8, -0.3], "area_angstrom2": 91.0, "formula": "Al28As61Ga31V85", "electron_barrier_eV": 0.62, "hole_barrier_eV": 1.12, "interface_energy_J_per_m2": 0.72, "rough_electron_barriers_at_the_semiconductors_upper_and_lower_faces_from_the_field_in_its_middle_eV": [0.5, 0.73], "k_mesh": [4, 2, 1], "largest_force_eV_per_angstrom": 0.073, "relaxation_settled": true, "thickest_mixed_layer_angstrom": 1.6, "contact_atoms": 85, "contact_atoms_over_3.6_angstrom_from_the_semiconductors": 45, "structure_from_the_learned_potential": {"lattice_angstrom": [[4.015, 5.667, 0.0], [-12.044, 5.667, 0.0], [0.882, 0.022, 41.977]], "species": ["V", "V", "V", "V", "V", "V", "V", "V", "V", "V", "V", "V", "V", "V", "V", "V", "As", "V", "V", "V", "V", "V", "V", "V", "As", "As", "Ga", "As", "V", "Ga", "Ga", "Ga", "As", "Al", "As", "Al", "As", "Al", "Al", "As", "As", "As", "As", "As", "As", "Ga", "Ga", "Ga", "Ga", "Al", "Al", "Al", "Al", "As", "As", "As", "As", "Ga", "As", "Ga", "As", "Ga", "As", "Ga", "As", "Al", "Al", "Al", "Al", "As", "As", "As", "As", "Ga", "As", "Ga", "As", "Ga", "As", "Ga", "As", "Al", "Al", "Al", "Al", "As", "As", "As", "As", "Ga", "As", "Ga", "As", "Ga", "As", "Ga", "As", "Al", "Al", "Al", "Al", "As", "As", "As", "As", "Ga", "As", "Ga", "As", "Ga", "As", "Ga", "As", "As", "As", "As", "As", "Al", "Al", "Al", "Al", "Ga", "Ga", "Ga", "Ga", "As", "As", "As", "As", "As", "Al", "As", "As", "Al", "Al", "Al", "As", "Ga", "Ga", "Ga", "As", "V", "V", "V", "V", "V", "V", "As", "As", "V", "V", "V", "V", "V", "V", "As", "V", "V", "V", "V", "V", "V", "V", "V", "V", "V", "V", "V", "V", "V", "V", "V", "V", "V", "V", "V", "V", "V", "V", "V", "V", "V", "V", "V", "V", "V", "V", "V", "V", "V", "V", "V", "V", "V", "V", "V", "V", "V", "V", "V", "V", "V", "V", "V", "V"], "cartesian_positions_angstrom": [[-4.177, 8.23, -17.886], [-6.617, 7.572, -17.732], [-9.155, 6.815, -17.729], [-11.711, 6.11, -17.687], [1.811, 5.432, -17.627], [-5.655, 3.284, -17.628], [-0.703, 4.694, -17.55], [-3.198, 4.0, -17.5], [1.426, 3.03, -16.658], [-6.977, 5.226, -16.636], [-8.02, 9.398, -16.633], [-2.028, 6.533, -16.429], [0.389, 7.256, -16.416], [-5.44, 10.124, -16.533], [-4.481, 5.842, -16.412], [-1.025, 2.328, -16.355], [-3.316, 8.597, -15.644], [-8.162, 7.09, -15.404], [-10.724, 6.369, -15.3], [2.8, 5.584, -15.265], [-2.316, 4.303, -15.071], [-5.646, 7.784, -15.191], [-4.866, 3.551, -15.069], [0.252, 4.849, -15.028], [-9.738, 8.802, -14.43], [-6.222, 5.595, -14.359], [-7.064, 9.573, -14.367], [-2.548, 1.818, -14.247], [-0.12, 2.537, -14.064], [-1.223, 6.764, -14.017], [-8.791, 5.081, -14.001], [-3.76, 6.317, -13.838], [0.027, 0.311, -13.126], [-5.79, 8.19, -12.39], [-0.083, 4.492, -12.311], [-1.958, 8.468, -12.199], [-3.953, 4.304, -12.188], [-1.976, 2.883, -11.979], [1.907, 3.033, -11.907], [-8.043, 4.117, -11.888], [-7.879, 9.726, -11.617], [-6.036, 7.042, -10.169], [-2.006, 7.132, -10.104], [-1.99, 1.401, -10.034], [-10.022, 7.106, -10.035], [-0.03, 5.704, -10.06], [-4.008, 5.678, -10.082], [-8.029, 5.647, -9.997], [-7.984, 11.364, -9.809], [-5.998, 8.445, -8.087], [-1.999, 8.492, -8.041], [-2.026, 2.832, -8.024], [-10.042, 8.5, -8.014], [-0.01, 4.239, -8.076], [-4.014, 4.25, -8.067], [-8.03, 4.222, -8.017], [-8.01, 9.854, -7.933], [-8.029, 5.667, -6.022], [-6.022, 7.089, -6.022], [-4.015, 5.667, -6.022], [-2.007, 7.089, -6.022], [4.015, 5.667, -6.022], [-10.037, 7.089, -6.022], [0.0, 5.667, -6.022], [-2.007, 1.422, -6.022], [-6.022, 8.5, -4.015], [-6.022, 2.833, -4.015], [2.007, 2.833, -4.015], [-2.007, 2.833, -4.015], [-8.029, 4.245, -4.015], [-4.015, 4.245, -4.015], [-8.029, 9.911, -4.015], [0.0, 4.245, -4.015], [-8.029, 5.667, -2.007], [-6.022, 7.089, -2.007], [-4.015, 5.667, -2.007], [-2.007, 7.089, -2.007], [4.015, 5.667, -2.007], [-10.037, 7.089, -2.007], [0.0, 5.667, -2.007], [-2.007, 1.422, -2.007], [-6.022, 8.5, 0.0], [-6.022, 2.833, 0.0], [-10.037, 8.5, 0.0], [-2.007, 2.833, 0.0], [-8.029, 4.245, 0.0], [-4.015, 4.245, 0.0], [-8.029, 9.911, 0.0], [0.0, 4.245, 0.0], [-8.029, 5.667, 2.007], [-6.022, 7.089, 2.007], [-4.015, 5.667, 2.007], [-2.007, 7.089, 2.007], [4.015, 5.667, 2.007], [-10.037, 7.089, 2.007], [0.0, 5.667, 2.007], [-2.007, 1.422, 2.007], [-6.022, 8.5, 4.015], [-6.022, 2.833, 4.015], [-10.037, 8.5, 4.015], [-2.007, 2.833, 4.015], [-8.029, 4.245, 4.015], [-4.015, 4.245, 4.015], [-8.029, 9.911, 4.015], [0.0, 4.245, 4.015], [-8.029, 5.667, 6.022], [-6.022, 7.089, 6.022], [-4.015, 5.667, 6.022], [-2.007, 7.089, 6.022], [4.015, 5.667, 6.022], [-10.037, 7.089, 6.022], [0.0, 5.667, 6.022], [-2.007, 1.422, 6.022], [-8.052, 4.193, 7.991], [-8.027, 9.855, 8.046], [-4.038, 4.27, 8.039], [0.028, 4.239, 8.049], [-2.017, 2.883, 7.978], [-2.001, 8.497, 8.003], [-10.051, 8.456, 8.074], [-6.021, 8.428, 8.101], [-12.016, 5.908, 9.71], [-8.035, 5.575, 9.981], [-4.025, 5.737, 10.013], [0.031, 5.7, 10.026], [-1.984, 7.094, 9.991], [-1.987, 1.49, 10.008], [-9.981, 7.08, 10.177], [-6.12, 7.058, 10.198], [-4.05, 9.52, 11.778], [-1.842, 3.155, 11.82], [-3.986, 4.273, 11.994], [0.275, 4.359, 12.129], [-1.917, 8.231, 12.18], [-6.139, 8.34, 12.369], [-10.23, 8.049, 12.5], [-8.203, 9.576, 13.154], [-0.435, 6.596, 13.461], [-3.213, 6.121, 13.533], [-8.76, 5.185, 13.625], [-1.666, 1.773, 13.795], [-4.027, 8.371, 14.49], [1.992, 5.144, 14.599], [-11.485, 6.164, 14.585], [-3.097, 3.797, 14.657], [-0.65, 4.349, 14.713], [-8.963, 7.354, 14.657], [-6.397, 7.376, 14.8], [-5.619, 3.307, 14.961], [0.538, 7.136, 15.798], [-7.796, 9.489, 15.754], [-1.97, 6.407, 15.828], [-4.477, 5.794, 15.821], [-5.391, 10.13, 15.9], [-7.065, 5.181, 15.877], [1.493, 3.007, 16.021], [-0.992, 2.158, 16.069], [-10.759, 6.272, 16.981], [-3.253, 8.403, 16.975], [2.763, 5.497, 17.007], [0.184, 4.877, 17.052], [-2.306, 4.09, 17.04], [-8.247, 7.093, 17.04], [-5.674, 7.732, 17.141], [-4.731, 3.427, 17.218], [-6.11, 5.332, 18.236], [-8.591, 4.631, 18.253], [-3.602, 6.007, 18.218], [-0.052, 2.478, 18.32], [-7.084, 9.582, 18.257], [-2.612, 1.716, 18.296], [-9.55, 8.89, 18.355], [-1.123, 6.69, 18.251], [-2.422, 8.579, 19.439], [-4.92, 7.891, 19.48], [-3.926, 3.616, 19.525], [3.577, 5.778, 19.468], [-7.44, 7.186, 19.46], [1.068, 5.038, 19.496], [-9.962, 6.485, 19.447], [-1.438, 4.312, 19.489], [-2.746, 6.181, 20.679], [-5.268, 5.491, 20.641], [-0.259, 6.89, 20.698], [-8.796, 9.062, 20.695], [-7.782, 4.804, 20.642], [0.714, 2.66, 20.696], [-6.287, 9.776, 20.66], [-1.786, 1.937, 20.732], [-3.094, 3.804, 21.924], [-5.587, 3.101, 21.877], [-0.63, 4.525, 21.945], [-9.142, 6.654, 21.864], [-4.111, 8.062, 21.792], [-11.668, 5.954, 21.898], [-6.618, 7.364, 21.846], [1.872, 5.25, 21.939], [0.537, 7.104, 23.164], [-1.931, 6.356, 23.135], [-0.991, 2.149, 23.19], [-5.439, 9.947, 23.04], [-4.418, 5.674, 23.057], [-7.989, 9.24, 23.035], [-6.936, 4.998, 23.007], [1.505, 2.849, 23.061]]}, "structure_relaxed_in_r2scan": {"lattice_angstrom": [[4.015, 5.667, 0.0], [-12.044, 5.667, 0.0], [0.789, -0.049, 41.84]], "species": ["V", "V", "V", "V", "V", "V", "V", "V", "V", "V", "V", "V", "V", "V", "V", "V", "As", "V", "V", "V", "V", "V", "V", "V", "As", "As", "Ga", "As", "V", "Ga", "Ga", "Ga", "As", "Al", "As", "Al", "As", "Al", "Al", "As", "As", "As", "As", "As", "As", "Ga", "Ga", "Ga", "Ga", "Al", "Al", "Al", "Al", "As", "As", "As", "As", "Ga", "As", "Ga", "As", "Ga", "As", "Ga", "As", "Al", "Al", "Al", "Al", "As", "As", "As", "As", "Ga", "As", "Ga", "As", "Ga", "As", "Ga", "As", "Al", "Al", "Al", "Al", "As", "As", "As", "As", "Ga", "As", "Ga", "As", "Ga", "As", "Ga", "As", "Al", "Al", "Al", "Al", "As", "As", "As", "As", "Ga", "As", "Ga", "As", "Ga", "As", "Ga", "As", "As", "As", "As", "As", "Al", "Al", "Al", "Al", "Ga", "Ga", "Ga", "Ga", "As", "As", "As", "As", "As", "Al", "As", "As", "Al", "Al", "Al", "As", "Ga", "Ga", "Ga", "As", "V", "V", "V", "V", "V", "V", "As", "As", "V", "V", "V", "V", "V", "V", "As", "V", "V", "V", "V", "V", "V", "V", "V", "V", "V", "V", "V", "V", "V", "V", "V", "V", "V", "V", "V", "V", "V", "V", "V", "V", "V", "V", "V", "V", "V", "V", "V", "V", "V", "V", "V", "V", "V", "V", "V", "V", "V", "V", "V", "V", "V", "V", "V", "V"], "cartesian_positions_angstrom": [[-4.181, 8.208, -17.914], [-6.641, 7.558, -17.814], [-9.156, 6.793, -17.806], [-11.72, 6.089, -17.683], [1.767, 5.408, -17.614], [-5.649, 3.252, -17.635], [-0.714, 4.668, -17.512], [-3.181, 3.988, -17.532], [1.427, 2.999, -16.708], [-6.983, 5.204, -16.694], [-8.024, 9.408, -16.679], [-2.042, 6.51, -16.426], [0.368, 7.238, -16.422], [-5.426, 10.08, -16.558], [-4.48, 5.787, -16.454], [-1.047, 2.309, -16.367], [-3.327, 8.561, -15.641], [-8.106, 7.063, -15.475], [-10.731, 6.337, -15.366], [2.773, 5.566, -15.294], [-2.332, 4.283, -15.111], [-5.662, 7.775, -15.21], [-4.906, 3.512, -15.186], [0.222, 4.838, -14.987], [-9.749, 8.766, -14.45], [-6.234, 5.565, -14.39], [-7.098, 9.556, -14.406], [-2.59, 1.812, -14.239], [-0.153, 2.553, -14.107], [-1.261, 6.763, -13.965], [-8.833, 5.128, -13.993], [-3.808, 6.187, -13.876], [0.083, 0.318, -13.167], [-5.839, 8.211, -12.374], [-0.065, 4.473, -12.304], [-1.907, 8.49, -12.178], [-3.949, 4.344, -12.061], [-1.989, 2.911, -11.99], [1.936, 3.047, -11.952], [-8.037, 4.094, -11.92], [-7.885, 9.751, -11.595], [-6.039, 7.055, -10.143], [-1.998, 7.159, -10.063], [-2.002, 1.406, -10.047], [-10.01, 7.114, -10.058], [-0.044, 5.697, -10.058], [-3.993, 5.709, -10.025], [-8.02, 5.632, -10.029], [-7.986, 11.388, -9.816], [-6.008, 8.461, -8.088], [-1.996, 8.518, -8.029], [-2.021, 2.833, -8.036], [-10.032, 8.5, -8.034], [-0.002, 4.241, -8.063], [-4.005, 4.266, -8.029], [-8.038, 4.239, -8.016], [-8.011, 9.879, -7.932], [-8.029, 5.667, -6.022], [-6.022, 7.089, -6.022], [-4.015, 5.667, -6.022], [-2.007, 7.089, -6.022], [4.015, 5.667, -6.022], [-10.037, 7.089, -6.022], [0.0, 5.667, -6.022], [-2.007, 1.422, -6.022], [-6.022, 8.5, -4.015], [-6.022, 2.833, -4.015], [2.007, 2.833, -4.015], [-2.007, 2.833, -4.015], [-8.029, 4.245, -4.015], [-4.015, 4.245, -4.015], [-8.029, 9.911, -4.015], [0.0, 4.245, -4.015], [-8.029, 5.667, -2.007], [-6.022, 7.089, -2.007], [-4.015, 5.667, -2.007], [-2.007, 7.089, -2.007], [4.015, 5.667, -2.007], [-10.037, 7.089, -2.007], [0.0, 5.667, -2.007], [-2.007, 1.422, -2.007], [-6.022, 8.5, 0.0], [-6.022, 2.833, 0.0], [-10.037, 8.5, 0.0], [-2.007, 2.833, 0.0], [-8.029, 4.245, 0.0], [-4.015, 4.245, 0.0], [-8.029, 9.911, 0.0], [0.0, 4.245, 0.0], [-8.029, 5.667, 2.007], [-6.022, 7.089, 2.007], [-4.015, 5.667, 2.007], [-2.007, 7.089, 2.007], [4.015, 5.667, 2.007], [-10.037, 7.089, 2.007], [0.0, 5.667, 2.007], [-2.007, 1.422, 2.007], [-6.022, 8.5, 4.015], [-6.022, 2.833, 4.015], [-10.037, 8.5, 4.015], [-2.007, 2.833, 4.015], [-8.029, 4.245, 4.015], [-4.015, 4.245, 4.015], [-8.029, 9.911, 4.015], [0.0, 4.245, 4.015], [-8.029, 5.667, 6.022], [-6.022, 7.089, 6.022], [-4.015, 5.667, 6.022], [-2.007, 7.089, 6.022], [4.015, 5.667, 6.022], [-10.037, 7.089, 6.022], [0.0, 5.667, 6.022], [-2.007, 1.422, 6.022], [-8.029, 4.215, 7.989], [-8.016, 9.851, 8.031], [-4.021, 4.293, 8.044], [0.026, 4.253, 8.047], [-2.008, 2.879, 7.996], [-1.98, 8.506, 8.011], [-10.053, 8.465, 8.078], [-5.998, 8.436, 8.113], [-12.003, 5.906, 9.716], [-7.99, 5.61, 9.983], [-4.002, 5.771, 10.037], [0.033, 5.675, 10.066], [-1.956, 7.118, 10.001], [-1.99, 1.47, 10.01], [-9.961, 7.084, 10.163], [-6.084, 7.115, 10.224], [-3.981, 9.571, 11.763], [-1.851, 3.112, 11.846], [-3.962, 4.286, 11.998], [0.252, 4.311, 12.135], [-1.876, 8.256, 12.21], [-6.048, 8.397, 12.44], [-10.206, 8.033, 12.513], [-8.184, 9.586, 13.179], [-0.389, 6.631, 13.471], [-3.178, 6.146, 13.539], [-8.665, 5.229, 13.623], [-1.654, 1.796, 13.862], [-4.06, 8.36, 14.516], [2.165, 5.139, 14.741], [-11.437, 6.196, 14.638], [-3.11, 3.84, 14.661], [-0.707, 4.374, 14.695], [-8.959, 7.376, 14.695], [-6.4, 7.387, 14.816], [-5.649, 3.303, 14.97], [0.531, 7.165, 15.84], [-7.823, 9.466, 15.866], [-1.961, 6.408, 15.852], [-4.505, 5.797, 15.806], [-5.415, 10.138, 15.88], [-7.088, 5.2, 15.94], [1.531, 3.022, 16.101], [-0.963, 2.226, 16.123], [-10.738, 6.296, 17.043], [-3.264, 8.421, 17.009], [2.781, 5.553, 17.07], [0.189, 4.932, 17.038], [-2.301, 4.158, 17.065], [-8.246, 7.111, 17.072], [-5.688, 7.754, 17.168], [-4.73, 3.456, 17.223], [-6.08, 5.348, 18.263], [-8.572, 4.63, 18.241], [-3.594, 6.034, 18.178], [-0.031, 2.519, 18.331], [-7.067, 9.6, 18.323], [-2.619, 1.773, 18.259], [-9.539, 8.91, 18.437], [-1.111, 6.734, 18.245], [-2.39, 8.593, 19.408], [-4.886, 7.888, 19.436], [-3.9, 3.647, 19.48], [3.556, 5.783, 19.48], [-7.432, 7.2, 19.435], [1.036, 5.088, 19.507], [-9.974, 6.481, 19.474], [-1.434, 4.37, 19.457], [-2.716, 6.171, 20.586], [-5.244, 5.472, 20.578], [-0.268, 6.884, 20.639], [-8.849, 9.042, 20.684], [-7.786, 4.781, 20.553], [0.639, 2.645, 20.676], [-6.307, 9.751, 20.624], [-1.831, 1.92, 20.657], [-3.108, 3.764, 21.82], [-5.583, 3.06, 21.784], [-0.698, 4.486, 21.874], [-9.215, 6.596, 21.774], [-4.115, 8.016, 21.667], [-11.76, 5.911, 21.837], [-6.659, 7.303, 21.706], [1.774, 5.206, 21.88], [0.473, 7.019, 23.069], [-1.986, 6.283, 23.02], [-1.117, 2.077, 23.082], [-5.51, 9.87, 22.894], [-4.464, 5.596, 22.909], [-8.092, 9.167, 22.905], [-6.997, 4.918, 22.827], [1.377, 2.771, 22.977]]}}, {"contact_face": "(100)", "contact_strains_percent": [1.0, -5.0], "area_angstrom2": 68.3, "formula": "Al18As40Ga18V67", "electron_barrier_eV": 0.68, "hole_barrier_eV": 1.06, "interface_energy_J_per_m2": 0.55, "k_mesh": [6, 2, 1], "largest_force_eV_per_angstrom": 0.065, "relaxation_settled": true, "thickest_mixed_layer_angstrom": 0.6, "contact_atoms": 67, "contact_atoms_over_3.6_angstrom_from_the_semiconductors": 36, "structure_from_the_learned_potential": {"lattice_angstrom": [[0.0, 5.667, 0.0], [-12.044, 0.0, 0.0], [2.868, 2.454, 37.524]], "species": ["V", "V", "V", "V", "V", "V", "V", "V", "V", "V", "V", "V", "V", "V", "V", "V", "As", "Al", "V", "V", "V", "V", "V", "V", "As", "As", "As", "As", "As", "As", "Ga", "Ga", "Ga", "Al", "Al", "Al", "As", "As", "As", "Ga", "As", "Ga", "As", "Ga", "As", "Al", "Al", "Al", "As", "As", "As", "Ga", "As", "Ga", "As", "Ga", "As", "Al", "Al", "Al", "As", "As", "As", "Ga", "As", "Ga", "As", "Ga", "As", "Al", "Al", "Al", "As", "As", "As", "Ga", "As", "Ga", "As", "Ga", "As", "As", "As", "As", "Al", "Al", "Al", "Ga", "Al", "Ga", "As", "As", "As", "Ga", "As", "V", "V", "V", "Al", "V", "As", "V", "As", "V", "V", "V", "V", "V", "V", "V", "V", "V", "V", "V", "V", "V", "V", "V", "V", "V", "V", "V", "V", "V", "V", "V", "V", "V", "V", "V", "V", "V", "V", "V", "V", "V", "V", "V", "V", "V", "V", "V", "V"], "cartesian_positions_angstrom": [[-4.518, 5.543, -15.882], [-7.674, 2.771, -15.874], [-7.611, 5.559, -15.873], [-4.539, 2.735, -15.847], [-10.634, 5.572, -15.669], [-1.518, 2.737, -15.66], [-10.611, 2.752, -15.656], [-1.56, 5.551, -15.645], [-6.148, 1.353, -14.623], [-6.08, 4.118, -14.456], [-3.052, 1.336, -14.26], [-9.097, 1.298, -14.267], [-9.068, 4.235, -14.209], [-3.087, 4.098, -14.165], [-0.051, 1.314, -14.076], [-0.056, 4.172, -14.08], [-4.718, 5.63, -13.157], [-7.469, 2.674, -12.88], [-7.223, 5.67, -12.844], [-4.862, 2.42, -12.752], [-1.654, 2.595, -12.541], [-10.379, 2.666, -12.54], [-10.53, 5.693, -12.555], [-1.708, 5.594, -12.54], [-0.039, 4.041, -11.514], [-8.761, 4.25, -11.563], [-3.408, 3.909, -11.509], [-5.952, 1.51, -10.341], [-1.957, 1.462, -10.187], [-10.103, 1.526, -10.186], [-3.962, 5.738, -9.867], [-8.047, 5.89, -9.844], [-12.035, 5.777, -9.747], [-6.024, 2.788, -8.118], [-2.007, 2.797, -8.064], [-10.034, 2.83, -8.06], [-8.007, 4.253, -8.025], [-4.016, 4.206, -7.99], [-0.002, 4.195, -7.94], [-8.029, 0.0, -6.022], [-10.037, 1.422, -6.022], [-4.015, 0.0, -6.022], [-6.022, 1.422, -6.022], [0.0, 0.0, -6.022], [-2.007, 1.422, -6.022], [-10.037, 2.833, -4.015], [-6.022, 2.833, -4.015], [-2.007, 2.833, -4.015], [-8.029, 4.245, -4.015], [-4.015, 4.245, -4.015], [0.0, 4.245, -4.015], [-8.029, 0.0, -2.007], [-10.037, 1.422, -2.007], [-4.015, 0.0, -2.007], [-6.022, 1.422, -2.007], [0.0, 0.0, -2.007], [-2.007, 1.422, -2.007], [-10.037, 2.833, 0.0], [-6.022, 2.833, 0.0], [-2.007, 2.833, 0.0], [-8.029, 4.245, 0.0], [-4.015, 4.245, 0.0], [0.0, 4.245, 0.0], [-8.029, 0.0, 2.007], [-10.037, 1.422, 2.007], [-4.015, 0.0, 2.007], [-6.022, 1.422, 2.007], [0.0, 0.0, 2.007], [-2.007, 1.422, 2.007], [-10.037, 2.833, 4.015], [-6.022, 2.833, 4.015], [-2.007, 2.833, 4.015], [-8.029, 4.245, 4.015], [-4.015, 4.245, 4.015], [0.0, 4.245, 4.015], [-8.029, 0.0, 6.022], [-10.037, 1.422, 6.022], [-4.015, 0.0, 6.022], [-6.022, 1.422, 6.022], [0.0, 0.0, 6.022], [-2.007, 1.422, 6.022], [-12.036, 4.183, 7.943], [-4.041, 4.256, 8.021], [-8.021, 4.255, 8.088], [-2.035, 2.821, 8.038], [-6.029, 2.824, 8.06], [-10.012, 2.809, 8.058], [-12.011, 5.77, 9.763], [-4.067, 5.716, 10.01], [-7.956, 5.71, 10.074], [-2.012, 1.401, 10.123], [-9.982, 1.439, 10.164], [-6.032, 1.615, 10.225], [-3.382, 3.564, 11.2], [-0.163, 3.897, 11.384], [-1.884, 5.376, 12.38], [-7.774, 2.167, 12.502], [-10.571, 5.3, 12.538], [-10.615, 2.337, 12.531], [-1.647, 2.333, 12.53], [-7.92, 5.092, 12.562], [-4.947, 2.128, 12.566], [-4.684, 5.206, 12.763], [-6.303, 3.687, 13.952], [-0.176, 3.868, 14.018], [-0.197, 0.933, 14.017], [-6.337, 0.872, 14.03], [-3.173, 3.726, 14.028], [-9.255, 3.745, 14.157], [-3.187, 0.978, 14.11], [-9.229, 0.927, 14.191], [-4.74, 5.14, 15.562], [-1.727, 5.197, 15.536], [-4.73, 2.333, 15.546], [-10.738, 5.198, 15.597], [-7.76, 2.324, 15.606], [-1.664, 2.383, 15.563], [-10.773, 2.373, 15.642], [-7.726, 5.134, 15.677], [-6.242, 0.908, 17.125], [-3.22, 0.926, 17.09], [-0.199, 0.943, 17.133], [-9.246, 0.928, 17.202], [-6.237, 3.741, 17.116], [-3.215, 3.769, 17.085], [-0.197, 3.789, 17.132], [-9.247, 3.76, 17.193], [-7.745, 5.176, 18.724], [-4.743, 5.178, 18.616], [-1.694, 5.19, 18.626], [-10.733, 5.187, 18.726], [-7.746, 2.344, 18.718], [-4.738, 2.341, 18.611], [-1.691, 2.35, 18.621], [-10.736, 2.354, 18.725], [-9.238, 3.766, 20.3], [-6.261, 3.769, 20.199], [-3.219, 3.768, 20.081], [-0.176, 3.767, 20.212], [-9.239, 0.937, 20.31], [-6.258, 0.941, 20.21], [-3.212, 0.931, 20.109], [-0.176, 0.929, 20.229]]}, "structure_relaxed_in_r2scan": {"lattice_angstrom": [[0.0, 5.667, 0.0], [-12.044, 0.0, 0.0], [2.876, 2.409, 37.492]], "species": ["V", "V", "V", "V", "V", "V", "V", "V", "V", "V", "V", "V", "V", "V", "V", "V", "As", "Al", "V", "V", "V", "V", "V", "V", "As", "As", "As", "As", "As", "As", "Ga", "Ga", "Ga", "Al", "Al", "Al", "As", "As", "As", "Ga", "As", "Ga", "As", "Ga", "As", "Al", "Al", "Al", "As", "As", "As", "Ga", "As", "Ga", "As", "Ga", "As", "Al", "Al", "Al", "As", "As", "As", "Ga", "As", "Ga", "As", "Ga", "As", "Al", "Al", "Al", "As", "As", "As", "Ga", "As", "Ga", "As", "Ga", "As", "As", "As", "As", "Al", "Al", "Al", "Ga", "Al", "Ga", "As", "As", "As", "Ga", "As", "V", "V", "V", "Al", "V", "As", "V", "As", "V", "V", "V", "V", "V", "V", "V", "V", "V", "V", "V", "V", "V", "V", "V", "V", "V", "V", "V", "V", "V", "V", "V", "V", "V", "V", "V", "V", "V", "V", "V", "V", "V", "V", "V", "V", "V", "V", "V", "V"], "cartesian_positions_angstrom": [[-4.49, 5.56, -15.92], [-7.698, 2.784, -15.936], [-7.643, 5.581, -15.965], [-4.516, 2.774, -15.895], [-10.656, 5.603, -15.67], [-1.504, 2.788, -15.654], [-10.65, 2.79, -15.65], [-1.531, 5.6, -15.64], [-6.166, 1.358, -14.686], [-6.126, 4.136, -14.526], [-3.098, 1.372, -14.273], [-9.114, 1.305, -14.33], [-9.098, 4.252, -14.252], [-3.074, 4.11, -14.227], [-0.065, 1.36, -14.08], [-0.067, 4.199, -14.107], [-4.729, 5.611, -13.161], [-7.502, 2.658, -12.898], [-7.234, 5.673, -12.909], [-4.897, 2.414, -12.768], [-1.703, 2.615, -12.576], [-10.39, 2.66, -12.59], [-10.508, 5.71, -12.626], [-1.727, 5.635, -12.617], [-0.058, 4.071, -11.545], [-8.749, 4.252, -11.592], [-3.452, 3.958, -11.526], [-5.93, 1.506, -10.312], [-1.956, 1.462, -10.168], [-10.091, 1.527, -10.166], [-3.963, 5.737, -9.846], [-8.032, 5.878, -9.865], [-12.026, 5.77, -9.769], [-6.02, 2.787, -8.123], [-1.999, 2.793, -8.07], [-10.032, 2.834, -8.065], [-8.005, 4.251, -8.019], [-4.007, 4.196, -7.964], [-0.001, 4.199, -7.937], [-8.029, 0.0, -6.022], [-10.037, 1.422, -6.022], [-4.015, 0.0, -6.022], [-6.022, 1.422, -6.022], [0.0, 0.0, -6.022], [-2.007, 1.422, -6.022], [-10.037, 2.833, -4.015], [-6.022, 2.833, -4.015], [-2.007, 2.833, -4.015], [-8.029, 4.245, -4.015], [-4.015, 4.245, -4.015], [0.0, 4.245, -4.015], [-8.029, 0.0, -2.007], [-10.037, 1.422, -2.007], [-4.015, 0.0, -2.007], [-6.022, 1.422, -2.007], [0.0, 0.0, -2.007], [-2.007, 1.422, -2.007], [-10.037, 2.833, 0.0], [-6.022, 2.833, 0.0], [-2.007, 2.833, 0.0], [-8.029, 4.245, 0.0], [-4.015, 4.245, 0.0], [0.0, 4.245, 0.0], [-8.029, 0.0, 2.007], [-10.037, 1.422, 2.007], [-4.015, 0.0, 2.007], [-6.022, 1.422, 2.007], [0.0, 0.0, 2.007], [-2.007, 1.422, 2.007], [-10.037, 2.833, 4.015], [-6.022, 2.833, 4.015], [-2.007, 2.833, 4.015], [-8.029, 4.245, 4.015], [-4.015, 4.245, 4.015], [0.0, 4.245, 4.015], [-8.029, 0.0, 6.022], [-10.037, 1.422, 6.022], [-4.015, 0.0, 6.022], [-6.022, 1.422, 6.022], [0.0, 0.0, 6.022], [-2.007, 1.422, 6.022], [-12.031, 4.188, 7.948], [-4.034, 4.264, 8.0], [-8.013, 4.251, 8.074], [-2.034, 2.82, 8.05], [-6.017, 2.821, 8.067], [-10.004, 2.813, 8.061], [-11.986, 5.775, 9.791], [-4.043, 5.692, 10.013], [-7.93, 5.689, 10.085], [-2.003, 1.392, 10.11], [-9.949, 1.456, 10.15], [-6.002, 1.602, 10.217], [-3.411, 3.56, 11.212], [-0.193, 3.918, 11.422], [-1.933, 5.388, 12.41], [-7.802, 2.175, 12.516], [-10.586, 5.305, 12.595], [-10.64, 2.357, 12.487], [-1.67, 2.332, 12.58], [-7.967, 5.062, 12.566], [-5.011, 2.154, 12.59], [-4.704, 5.194, 12.8], [-6.336, 3.658, 13.971], [-0.187, 3.916, 14.032], [-0.199, 0.986, 14.056], [-6.369, 0.86, 14.051], [-3.178, 3.722, 14.05], [-9.316, 3.744, 14.216], [-3.204, 1.002, 14.118], [-9.246, 0.948, 14.214], [-4.736, 5.102, 15.544], [-1.732, 5.216, 15.538], [-4.732, 2.323, 15.533], [-10.756, 5.233, 15.64], [-7.789, 2.306, 15.642], [-1.666, 2.394, 15.541], [-10.787, 2.417, 15.695], [-7.705, 5.128, 15.719], [-6.217, 0.877, 17.118], [-3.211, 0.912, 17.056], [-0.202, 0.982, 17.114], [-9.237, 0.948, 17.229], [-6.224, 3.717, 17.106], [-3.213, 3.76, 17.035], [-0.209, 3.823, 17.121], [-9.244, 3.771, 17.203], [-7.741, 5.176, 18.736], [-4.709, 5.148, 18.563], [-1.673, 5.192, 18.589], [-10.724, 5.214, 18.743], [-7.724, 2.335, 18.708], [-4.731, 2.317, 18.521], [-1.688, 2.366, 18.576], [-10.704, 2.388, 18.77], [-9.228, 3.788, 20.329], [-6.237, 3.755, 20.17], [-3.191, 3.756, 19.99], [-0.152, 3.766, 20.2], [-9.206, 0.954, 20.33], [-6.224, 0.922, 20.2], [-3.192, 0.921, 20.033], [-0.147, 0.951, 20.206]]}}, {"contact_face": "(110)", "contact_strains_percent": [6.5, -2.9], "area_angstrom2": 91.0, "formula": "Al28As64Ga31V98", "electron_barrier_eV": 0.65, "hole_barrier_eV": 1.09, "interface_energy_J_per_m2": 0.69, "k_mesh": [4, 4, 1], "largest_force_eV_per_angstrom": 0.059, "relaxation_settled": true, "thickest_mixed_layer_angstrom": 0.0, "contact_atoms": 98, "contact_atoms_over_3.6_angstrom_from_the_semiconductors": 70, "structure_from_the_learned_potential": {"lattice_angstrom": [[8.029, 5.667, 0.0], [-8.029, 5.667, 0.0], [2.899, 0.047, 45.002]], "species": ["V", "V", "V", "V", "V", "V", "V", "V", "V", "V", "V", "V", "V", "V", "V", "V", "V", "V", "V", "V", "V", "V", "V", "V", "V", "V", "V", "V", "As", "As", "As", "As", "As", "Ga", "As", "Ga", "Ga", "Ga", "Al", "Al", "Al", "Al", "As", "As", "As", "As", "As", "As", "As", "As", "Ga", "Ga", "Ga", "Ga", "Al", "Al", "Al", "Al", "As", "As", "As", "As", "Ga", "As", "Ga", "As", "Ga", "As", "Ga", "As", "Al", "Al", "Al", "Al", "As", "As", "As", "As", "Ga", "As", "Ga", "As", "Ga", "As", "Ga", "As", "Al", "Al", "Al", "Al", "As", "As", "As", "As", "Ga", "As", "Ga", "As", "Ga", "As", "Ga", "As", "Al", "Al", "Al", "Al", "As", "As", "As", "As", "Ga", "As", "Ga", "As", "Ga", "As", "Ga", "As", "As", "As", "As", "As", "Al", "Al", "Al", "Al", "Ga", "Ga", "Ga", "As", "Ga", "As", "As", "As", "As", "As", "Al", "As", "Al", "Al", "As", "Al", "Ga", "Ga", "As", "Ga", "As", "As", "As", "As", "As", "V", "V", "V", "V", "V", "V", "V", "V", "V", "V", "V", "V", "V", "V", "V", "V", "V", "V", "V", "V", "V", "V", "V", "V", "V", "V", "V", "V", "V", "V", "V", "V", "V", "V", "V", "V", "V", "V", "V", "V", "V", "V", "V", "V", "V", "V", "V", "V", "V", "V", "V", "V", "V", "V", "V", "V", "V", "V", "V", "V", "V", "V", "V", "V", "V", "V", "V", "V", "V", "V"], "cartesian_positions_angstrom": [[6.009, 4.558, -18.455], [-0.295, 0.92, -18.432], [-3.851, 8.212, -18.448], [4.811, 7.006, -18.44], [-5.551, 6.173, -18.406], [-2.631, 5.784, -18.411], [-4.397, 3.728, -18.41], [3.051, 4.995, -18.376], [-0.922, 7.786, -18.356], [-1.461, 3.383, -18.372], [0.803, 9.772, -18.309], [1.941, 7.38, -18.279], [0.214, 5.398, -18.255], [1.359, 2.972, -18.275], [6.399, 6.855, -16.576], [4.562, 4.774, -16.545], [-4.145, 5.913, -16.542], [-2.485, 8.05, -16.45], [-2.984, 3.583, -16.446], [-6.899, 6.314, -16.29], [-0.666, 9.99, -16.277], [-1.346, 5.622, -16.224], [3.572, 7.19, -16.231], [0.475, 7.574, -16.175], [1.714, 5.258, -16.194], [2.817, 2.772, -16.215], [2.215, 9.499, -16.189], [-0.046, 3.196, -16.112], [5.883, 5.478, -14.585], [-1.939, 2.588, -14.493], [-1.248, 7.61, -14.366], [-3.881, 7.241, -14.434], [2.102, 7.359, -14.282], [-4.185, 4.661, -14.323], [1.293, 2.033, -14.257], [3.39, 4.844, -14.276], [0.172, 5.211, -14.164], [0.783, 10.615, -14.171], [-1.927, 8.542, -12.14], [-1.956, 2.922, -12.024], [2.037, 8.366, -11.959], [1.888, 2.823, -11.979], [3.954, 4.12, -12.014], [0.128, 9.881, -11.948], [-4.04, 4.156, -11.948], [0.004, 4.374, -11.886], [6.045, 7.036, -10.117], [-2.017, 7.136, -10.102], [-6.04, 7.073, -10.015], [2.035, 7.024, -9.966], [4.025, 5.618, -10.057], [-4.016, 5.708, -10.042], [0.034, 11.318, -9.977], [-0.026, 5.737, -9.91], [-2.018, 2.794, -8.062], [-2.019, 8.49, -8.035], [2.01, 2.845, -8.015], [2.035, 8.512, -8.01], [-3.994, 4.255, -8.053], [4.024, 4.238, -8.031], [-0.0, 9.88, -8.013], [-0.022, 4.22, -8.007], [-4.015, 5.667, -6.022], [2.007, 7.089, -6.022], [8.029, 5.667, -6.022], [-2.007, 7.089, -6.022], [0.0, 5.667, -6.022], [-2.007, 1.422, -6.022], [4.015, 5.667, -6.022], [2.007, 1.422, -6.022], [2.007, 8.5, -4.015], [-2.007, 8.5, -4.015], [-2.007, 2.833, -4.015], [2.007, 2.833, -4.015], [-4.015, 4.245, -4.015], [0.0, 9.911, -4.015], [0.0, 4.245, -4.015], [4.015, 4.245, -4.015], [-4.015, 5.667, -2.007], [2.007, 7.089, -2.007], [8.029, 5.667, -2.007], [-2.007, 7.089, -2.007], [0.0, 5.667, -2.007], [-2.007, 1.422, -2.007], [4.015, 5.667, -2.007], [2.007, 1.422, -2.007], [2.007, 8.5, 0.0], [-2.007, 8.5, 0.0], [-2.007, 2.833, 0.0], [2.007, 2.833, 0.0], [-4.015, 4.245, 0.0], [0.0, 9.911, 0.0], [0.0, 4.245, 0.0], [4.015, 4.245, 0.0], [-4.015, 5.667, 2.007], [2.007, 7.089, 2.007], [8.029, 5.667, 2.007], [-2.007, 7.089, 2.007], [0.0, 5.667, 2.007], [-2.007, 1.422, 2.007], [4.015, 5.667, 2.007], [2.007, 1.422, 2.007], [2.007, 8.5, 4.015], [-2.007, 8.5, 4.015], [-2.007, 2.833, 4.015], [2.007, 2.833, 4.015], [-4.015, 4.245, 4.015], [0.0, 9.911, 4.015], [0.0, 4.245, 4.015], [4.015, 4.245, 4.015], [-4.015, 5.667, 6.022], [2.007, 7.089, 6.022], [8.029, 5.667, 6.022], [-2.007, 7.089, 6.022], [0.0, 5.667, 6.022], [-2.007, 1.422, 6.022], [4.015, 5.667, 6.022], [2.007, 1.422, 6.022], [-0.022, 4.223, 8.007], [-3.997, 4.244, 8.028], [4.014, 4.226, 8.029], [-0.007, 9.9, 8.056], [2.02, 8.521, 7.998], [-2.013, 8.494, 8.029], [1.991, 2.83, 8.028], [-2.011, 2.794, 8.057], [-0.012, 5.716, 9.928], [-4.027, 5.729, 9.972], [4.03, 5.64, 10.027], [2.031, 7.037, 9.948], [-0.006, 11.293, 10.083], [-6.068, 7.062, 10.045], [-2.013, 7.13, 10.081], [6.036, 7.056, 10.126], [-4.078, 4.209, 11.872], [0.033, 4.349, 11.919], [2.013, 8.382, 11.933], [3.955, 4.182, 11.996], [-1.985, 2.981, 12.001], [1.962, 2.825, 12.007], [0.032, 9.792, 12.096], [-2.057, 8.456, 12.172], [0.033, 5.389, 14.122], [-3.98, 4.947, 14.151], [2.08, 7.319, 14.171], [3.385, 4.928, 14.256], [-2.155, 7.086, 14.249], [2.031, 2.103, 14.36], [0.705, 10.245, 14.474], [-1.911, 2.912, 14.472], [5.814, 5.706, 14.554], [0.495, 8.036, 16.053], [-4.062, 6.571, 16.093], [0.033, 3.512, 16.116], [3.561, 7.641, 16.143], [1.687, 5.635, 16.15], [-5.653, 4.305, 16.179], [-6.971, 6.632, 16.228], [-2.426, 8.562, 16.296], [-1.187, 6.014, 16.296], [-0.723, 10.455, 16.327], [2.842, 3.299, 16.314], [-2.888, 4.053, 16.38], [-1.645, 1.563, 16.509], [4.501, 5.28, 16.534], [1.963, 7.842, 18.183], [-5.466, 6.635, 18.246], [0.254, 5.826, 18.252], [-0.892, 8.226, 18.263], [1.37, 3.373, 18.271], [0.854, 10.217, 18.277], [-2.635, 6.27, 18.273], [-4.339, 4.224, 18.298], [-1.424, 3.809, 18.317], [-3.773, 8.675, 18.357], [3.054, 5.447, 18.381], [4.823, 7.483, 18.387], [-0.263, 1.326, 18.403], [5.994, 5.013, 18.454], [2.817, 3.195, 20.399], [1.132, 1.145, 20.374], [-0.592, 10.452, 20.415], [-2.326, 8.445, 20.41], [-0.031, 3.599, 20.38], [-1.757, 1.586, 20.439], [4.54, 5.227, 20.463], [-1.187, 6.032, 20.371], [-2.898, 4.02, 20.402], [3.386, 7.655, 20.394], [1.67, 5.628, 20.374], [-4.05, 6.441, 20.378], [-5.76, 4.397, 20.36], [0.548, 8.042, 20.35], [1.406, 3.397, 22.474], [-0.315, 1.371, 22.464], [5.984, 5.015, 22.494], [-3.769, 8.659, 22.487], [-1.47, 3.806, 22.471], [4.831, 7.45, 22.492], [3.116, 5.423, 22.491], [-2.619, 6.23, 22.466], [-4.335, 4.204, 22.46], [1.974, 7.845, 22.472], [0.253, 5.825, 22.45], [-5.475, 6.635, 22.473], [0.838, 10.267, 22.453], [-0.894, 8.244, 22.46], [-0.024, 3.603, 24.518], [-1.762, 1.578, 24.55], [4.544, 5.229, 24.605], [2.844, 3.215, 24.583], [-2.914, 3.983, 24.56], [3.407, 7.636, 24.59], [1.692, 5.626, 24.572], [-4.05, 6.427, 24.58], [-5.76, 4.392, 24.542], [0.542, 8.045, 24.513], [-1.189, 6.022, 24.52], [1.122, 1.181, 24.511], [-0.61, 10.479, 24.512], [-2.35, 8.466, 24.549]]}, "structure_relaxed_in_r2scan": {"lattice_angstrom": [[8.029, 5.667, 0.0], [-8.029, 5.667, 0.0], [2.906, 0.037, 44.854]], "species": ["V", "V", "V", "V", "V", "V", "V", "V", "V", "V", "V", "V", "V", "V", "V", "V", "V", "V", "V", "V", "V", "V", "V", "V", "V", "V", "V", "V", "As", "As", "As", "As", "As", "Ga", "As", "Ga", "Ga", "Ga", "Al", "Al", "Al", "Al", "As", "As", "As", "As", "As", "As", "As", "As", "Ga", "Ga", "Ga", "Ga", "Al", "Al", "Al", "Al", "As", "As", "As", "As", "Ga", "As", "Ga", "As", "Ga", "As", "Ga", "As", "Al", "Al", "Al", "Al", "As", "As", "As", "As", "Ga", "As", "Ga", "As", "Ga", "As", "Ga", "As", "Al", "Al", "Al", "Al", "As", "As", "As", "As", "Ga", "As", "Ga", "As", "Ga", "As", "Ga", "As", "Al", "Al", "Al", "Al", "As", "As", "As", "As", "Ga", "As", "Ga", "As", "Ga", "As", "Ga", "As", "As", "As", "As", "As", "Al", "Al", "Al", "Al", "Ga", "Ga", "Ga", "As", "Ga", "As", "As", "As", "As", "As", "Al", "As", "Al", "Al", "As", "Al", "Ga", "Ga", "As", "Ga", "As", "As", "As", "As", "As", "V", "V", "V", "V", "V", "V", "V", "V", "V", "V", "V", "V", "V", "V", "V", "V", "V", "V", "V", "V", "V", "V", "V", "V", "V", "V", "V", "V", "V", "V", "V", "V", "V", "V", "V", "V", "V", "V", "V", "V", "V", "V", "V", "V", "V", "V", "V", "V", "V", "V", "V", "V", "V", "V", "V", "V", "V", "V", "V", "V", "V", "V", "V", "V", "V", "V", "V", "V", "V", "V"], "cartesian_positions_angstrom": [[6.013, 4.556, -18.459], [-0.291, 0.9, -18.399], [-3.848, 8.226, -18.406], [4.81, 7.01, -18.424], [-5.551, 6.192, -18.364], [-2.629, 5.805, -18.409], [-4.403, 3.72, -18.402], [3.019, 5.032, -18.368], [-0.919, 7.79, -18.35], [-1.449, 3.384, -18.372], [0.802, 9.765, -18.275], [1.934, 7.39, -18.242], [0.175, 5.402, -18.211], [1.35, 2.977, -18.233], [6.469, 6.842, -16.521], [4.527, 4.766, -16.605], [-4.172, 5.907, -16.537], [-2.503, 8.062, -16.441], [-2.982, 3.596, -16.514], [-6.919, 6.318, -16.287], [-0.627, 9.941, -16.292], [-1.361, 5.6, -16.212], [3.59, 7.199, -16.219], [0.479, 7.592, -16.154], [1.7, 5.272, -16.204], [2.78, 2.81, -16.222], [2.197, 9.487, -16.169], [-0.018, 3.208, -16.114], [5.872, 5.399, -14.617], [-1.943, 2.645, -14.528], [-1.24, 7.562, -14.354], [-3.95, 7.256, -14.43], [2.11, 7.372, -14.263], [-4.154, 4.655, -14.326], [1.289, 1.988, -14.225], [3.378, 4.874, -14.292], [0.168, 5.201, -14.155], [0.871, 10.664, -14.147], [-1.934, 8.563, -12.168], [-1.968, 2.916, -12.047], [2.04, 8.38, -11.964], [1.88, 2.822, -11.96], [3.935, 4.131, -12.012], [0.126, 9.887, -11.954], [-4.033, 4.162, -11.94], [-0.003, 4.358, -11.875], [6.046, 7.038, -10.114], [-2.017, 7.154, -10.108], [-6.036, 7.065, -9.999], [2.034, 7.027, -9.964], [4.026, 5.622, -10.056], [-4.005, 5.708, -10.045], [0.032, 11.312, -9.983], [-0.03, 5.746, -9.916], [-2.014, 2.799, -8.071], [-2.018, 8.495, -8.042], [2.01, 2.851, -8.022], [2.035, 8.516, -8.02], [-3.991, 4.263, -8.044], [4.025, 4.247, -8.021], [0.0, 9.887, -8.003], [-0.021, 4.232, -8.002], [-4.015, 5.667, -6.022], [2.007, 7.089, -6.022], [8.029, 5.667, -6.022], [-2.007, 7.089, -6.022], [0.0, 5.667, -6.022], [-2.007, 1.422, -6.022], [4.015, 5.667, -6.022], [2.007, 1.422, -6.022], [2.007, 8.5, -4.015], [-2.007, 8.5, -4.015], [-2.007, 2.833, -4.015], [2.007, 2.833, -4.015], [-4.015, 4.245, -4.015], [0.0, 9.911, -4.015], [0.0, 4.245, -4.015], [4.015, 4.245, -4.015], [-4.015, 5.667, -2.007], [2.007, 7.089, -2.007], [8.029, 5.667, -2.007], [-2.007, 7.089, -2.007], [0.0, 5.667, -2.007], [-2.007, 1.422, -2.007], [4.015, 5.667, -2.007], [2.007, 1.422, -2.007], [2.007, 8.5, 0.0], [-2.007, 8.5, 0.0], [-2.007, 2.833, 0.0], [2.007, 2.833, 0.0], [-4.015, 4.245, 0.0], [0.0, 9.911, 0.0], [0.0, 4.245, 0.0], [4.015, 4.245, 0.0], [-4.015, 5.667, 2.007], [2.007, 7.089, 2.007], [8.029, 5.667, 2.007], [-2.007, 7.089, 2.007], [0.0, 5.667, 2.007], [-2.007, 1.422, 2.007], [4.015, 5.667, 2.007], [2.007, 1.422, 2.007], [2.007, 8.5, 4.015], [-2.007, 8.5, 4.015], [-2.007, 2.833, 4.015], [2.007, 2.833, 4.015], [-4.015, 4.245, 4.015], [0.0, 9.911, 4.015], [0.0, 4.245, 4.015], [4.015, 4.245, 4.015], [-4.015, 5.667, 6.022], [2.007, 7.089, 6.022], [8.029, 5.667, 6.022], [-2.007, 7.089, 6.022], [0.0, 5.667, 6.022], [-2.007, 1.422, 6.022], [4.015, 5.667, 6.022], [2.007, 1.422, 6.022], [-0.019, 4.239, 8.009], [-3.999, 4.252, 8.024], [4.018, 4.242, 8.03], [-0.01, 9.91, 8.048], [2.014, 8.52, 8.02], [-2.012, 8.493, 8.05], [1.996, 2.839, 8.036], [-2.007, 2.805, 8.069], [-0.014, 5.707, 9.963], [-4.02, 5.72, 9.993], [4.031, 5.656, 10.042], [2.022, 7.045, 9.971], [-0.006, 11.298, 10.091], [-6.061, 7.061, 10.028], [-2.012, 7.133, 10.105], [6.036, 7.073, 10.131], [-4.084, 4.212, 11.901], [0.026, 4.317, 11.946], [2.003, 8.399, 11.973], [3.955, 4.202, 12.002], [-2.003, 2.969, 12.05], [1.979, 2.818, 12.002], [0.038, 9.826, 12.109], [-2.045, 8.49, 12.208], [0.023, 5.395, 14.145], [-4.042, 5.032, 14.172], [2.04, 7.25, 14.167], [3.378, 4.93, 14.281], [-2.119, 7.124, 14.286], [2.156, 2.018, 14.319], [0.726, 10.218, 14.54], [-1.921, 2.882, 14.525], [5.831, 5.675, 14.595], [0.48, 8.024, 16.081], [-4.051, 6.628, 16.115], [0.016, 3.529, 16.151], [3.548, 7.663, 16.142], [1.66, 5.645, 16.182], [-5.615, 4.305, 16.267], [-6.972, 6.665, 16.192], [-2.449, 8.594, 16.32], [-1.185, 6.037, 16.334], [-0.714, 10.453, 16.396], [2.796, 3.293, 16.302], [-2.896, 4.064, 16.429], [-1.639, 1.553, 16.544], [4.46, 5.303, 16.602], [1.954, 7.847, 18.185], [-5.452, 6.624, 18.234], [0.237, 5.814, 18.223], [-0.897, 8.229, 18.266], [1.383, 3.371, 18.259], [0.861, 10.204, 18.284], [-2.635, 6.288, 18.3], [-4.338, 4.233, 18.333], [-1.427, 3.831, 18.313], [-3.773, 8.688, 18.366], [3.044, 5.46, 18.395], [4.827, 7.492, 18.397], [-0.247, 1.314, 18.382], [5.998, 5.019, 18.489], [2.838, 3.191, 20.381], [1.123, 1.153, 20.293], [-0.581, 10.435, 20.378], [-2.32, 8.428, 20.411], [-0.044, 3.591, 20.289], [-1.761, 1.562, 20.422], [4.536, 5.216, 20.501], [-1.18, 6.031, 20.307], [-2.898, 4.019, 20.399], [3.401, 7.66, 20.395], [1.686, 5.622, 20.303], [-4.043, 6.441, 20.399], [-5.755, 4.401, 20.319], [0.555, 8.043, 20.298], [1.396, 3.412, 22.383], [-0.332, 1.387, 22.372], [5.993, 4.997, 22.473], [-3.762, 8.637, 22.459], [-1.476, 3.81, 22.42], [4.836, 7.434, 22.473], [3.117, 5.415, 22.452], [-2.612, 6.216, 22.435], [-4.331, 4.2, 22.404], [1.968, 7.841, 22.38], [0.242, 5.829, 22.345], [-5.493, 6.645, 22.401], [0.826, 10.284, 22.363], [-0.892, 8.237, 22.382], [-0.017, 3.607, 24.371], [-1.767, 1.584, 24.452], [4.536, 5.222, 24.557], [2.826, 3.195, 24.514], [-2.903, 3.981, 24.506], [3.391, 7.636, 24.502], [1.688, 5.624, 24.439], [-4.058, 6.418, 24.538], [-5.769, 4.382, 24.426], [0.54, 8.047, 24.373], [-1.182, 6.033, 24.41], [1.118, 1.174, 24.367], [-0.615, 10.49, 24.4], [-2.333, 8.47, 24.494]]}}, {"contact_face": "(110)", "contact_strains_percent": [-4.8, -5.0], "area_angstrom2": 45.5, "formula": "Al14As31Ga14V47", "electron_barrier_eV": 0.68, "hole_barrier_eV": 1.06, "interface_energy_J_per_m2": 0.52, "rough_electron_barriers_at_the_semiconductors_upper_and_lower_faces_from_the_field_in_its_middle_eV": [0.54, 0.81], "k_mesh": [4, 4, 1], "largest_force_eV_per_angstrom": 0.05, "relaxation_settled": true, "thickest_mixed_layer_angstrom": 2.5, "contact_atoms": 47, "contact_atoms_over_3.6_angstrom_from_the_semiconductors": 21, "structure_from_the_learned_potential": {"lattice_angstrom": [[4.015, 5.667, 0.0], [-4.015, 5.667, 0.0], [0.139, 5.271, 42.077]], "species": ["V", "V", "V", "V", "V", "V", "V", "V", "Ga", "V", "V", "V", "V", "V", "V", "V", "As", "V", "As", "As", "Ga", "As", "Al", "Al", "As", "As", "As", "Ga", "Ga", "Al", "Al", "As", "As", "Ga", "As", "Ga", "As", "Al", "Al", "As", "As", "Ga", "As", "Ga", "As", "Al", "Al", "As", "As", "Ga", "As", "Ga", "As", "Al", "Al", "As", "As", "Ga", "As", "Ga", "As", "As", "As", "Al", "Al", "Ga", "Ga", "As", "As", "As", "As", "Al", "Al", "V", "V", "V", "V", "V", "V", "V", "As", "As", "V", "V", "V", "V", "V", "V", "V", "V", "V", "V", "V", "V", "V", "V", "V", "V", "V", "V", "V", "V", "V", "V", "V", "V"], "cartesian_positions_angstrom": [[-3.657, 6.26, -18.713], [0.363, 8.947, -18.649], [2.375, 4.766, -18.626], [-1.645, 4.775, -18.611], [0.367, 6.198, -18.613], [2.367, 7.634, -18.597], [0.374, 3.346, -18.581], [-1.638, 7.607, -18.56], [0.337, 10.451, -16.672], [0.416, 4.773, -16.466], [2.319, 6.27, -16.458], [-1.593, 6.14, -16.349], [-1.619, 3.442, -16.291], [-1.632, 8.953, -16.295], [0.356, 1.895, -16.241], [0.381, 7.62, -16.19], [1.845, 4.858, -14.476], [0.123, 11.338, -14.368], [2.537, 7.676, -14.312], [-1.923, 7.401, -14.233], [-0.845, 4.92, -14.16], [0.114, 10.014, -12.162], [-1.918, 8.635, -12.043], [1.993, 8.474, -11.938], [-0.057, 4.222, -11.925], [-2.017, 7.144, -10.07], [2.011, 7.004, -10.02], [0.05, 11.305, -10.069], [-0.051, 5.702, -9.978], [2.006, 8.476, -8.035], [-2.002, 8.512, -8.027], [0.017, 9.908, -8.04], [-0.014, 4.232, -8.02], [4.015, 5.667, -6.022], [-2.007, 7.089, -6.022], [0.0, 5.667, -6.022], [2.007, 7.089, -6.022], [2.007, 2.833, -4.015], [2.007, 8.5, -4.015], [0.0, 9.911, -4.015], [0.0, 4.245, -4.015], [4.015, 5.667, -2.007], [-2.007, 7.089, -2.007], [0.0, 5.667, -2.007], [2.007, 7.089, -2.007], [-2.007, 8.5, 0.0], [2.007, 8.5, 0.0], [0.0, 9.911, 0.0], [0.0, 4.245, 0.0], [4.015, 5.667, 2.007], [-2.007, 7.089, 2.007], [0.0, 5.667, 2.007], [2.007, 7.089, 2.007], [-2.007, 8.5, 4.015], [2.007, 8.5, 4.015], [0.0, 9.911, 4.015], [0.0, 4.245, 4.015], [4.015, 5.667, 6.022], [-2.007, 7.089, 6.022], [0.0, 5.667, 6.022], [2.007, 7.089, 6.022], [-0.007, 4.198, 8.013], [-0.004, 9.917, 8.04], [-2.003, 8.498, 8.004], [1.993, 8.485, 8.051], [0.045, 11.416, 9.957], [0.033, 5.564, 10.023], [-1.922, 7.105, 10.015], [1.964, 7.099, 10.12], [-0.029, 3.979, 11.964], [0.185, 10.272, 12.143], [-1.755, 8.388, 12.139], [0.956, 7.834, 12.342], [-0.401, 1.527, 12.383], [-1.512, 4.256, 13.977], [2.547, 4.512, 14.197], [0.559, 2.994, 14.301], [-3.478, 5.79, 14.387], [-1.417, 7.194, 14.377], [2.39, 7.228, 14.394], [0.441, 5.631, 14.73], [0.465, 8.787, 14.875], [0.492, 1.561, 16.584], [-1.49, 5.79, 16.604], [-1.497, 8.624, 16.628], [-1.516, 2.986, 16.633], [2.495, 5.782, 16.654], [0.515, 4.248, 16.729], [0.506, 7.187, 16.773], [0.49, 10.196, 16.798], [0.501, 2.937, 18.923], [0.5, 5.772, 18.939], [-1.489, 7.211, 18.896], [2.492, 7.21, 18.902], [0.5, 8.64, 18.952], [2.508, 4.373, 18.929], [-1.504, 4.374, 18.909], [-3.512, 5.821, 18.944], [0.502, 4.374, 21.18], [0.504, 7.228, 21.184], [-1.51, 8.622, 21.209], [-1.499, 2.959, 21.205], [0.503, 10.037, 21.198], [2.506, 5.796, 21.21], [-1.502, 5.793, 21.186], [0.5, 1.531, 21.176]]}, "structure_relaxed_in_r2scan": {"lattice_angstrom": [[4.015, 5.667, 0.0], [-4.015, 5.667, 0.0], [0.141, 5.271, 41.987]], "species": ["V", "V", "V", "V", "V", "V", "V", "V", "Ga", "V", "V", "V", "V", "V", "V", "V", "As", "V", "As", "As", "Ga", "As", "Al", "Al", "As", "As", "As", "Ga", "Ga", "Al", "Al", "As", "As", "Ga", "As", "Ga", "As", "Al", "Al", "As", "As", "Ga", "As", "Ga", "As", "Al", "Al", "As", "As", "Ga", "As", "Ga", "As", "Al", "Al", "As", "As", "Ga", "As", "Ga", "As", "As", "As", "Al", "Al", "Ga", "Ga", "As", "As", "As", "As", "Al", "Al", "V", "V", "V", "V", "V", "V", "V", "As", "As", "V", "V", "V", "V", "V", "V", "V", "V", "V", "V", "V", "V", "V", "V", "V", "V", "V", "V", "V", "V", "V", "V", "V", "V"], "cartesian_positions_angstrom": [[-3.658, 6.268, -18.719], [0.35, 8.945, -18.691], [2.371, 4.766, -18.591], [-1.663, 4.767, -18.548], [0.357, 6.2, -18.621], [2.372, 7.635, -18.548], [0.353, 3.352, -18.563], [-1.644, 7.615, -18.519], [0.328, 10.447, -16.667], [0.399, 4.788, -16.45], [2.332, 6.286, -16.466], [-1.601, 6.152, -16.331], [-1.61, 3.464, -16.296], [-1.648, 8.947, -16.35], [0.348, 1.918, -16.187], [0.349, 7.631, -16.172], [1.845, 4.868, -14.495], [0.158, 11.395, -14.362], [2.481, 7.673, -14.323], [-1.873, 7.448, -14.225], [-0.836, 4.958, -14.142], [0.141, 10.016, -12.135], [-1.91, 8.658, -12.053], [2.012, 8.459, -11.946], [-0.053, 4.227, -11.915], [-1.999, 7.159, -10.067], [2.025, 6.996, -10.009], [0.075, 11.309, -10.06], [-0.043, 5.703, -9.974], [2.014, 8.479, -8.042], [-1.994, 8.517, -8.033], [0.025, 9.916, -8.031], [-0.007, 4.242, -8.012], [4.015, 5.667, -6.022], [-2.007, 7.089, -6.022], [0.0, 5.667, -6.022], [2.007, 7.089, -6.022], [2.007, 2.833, -4.015], [2.007, 8.5, -4.015], [0.0, 9.911, -4.015], [0.0, 4.245, -4.015], [4.015, 5.667, -2.007], [-2.007, 7.089, -2.007], [0.0, 5.667, -2.007], [2.007, 7.089, -2.007], [-2.007, 8.5, 0.0], [2.007, 8.5, 0.0], [0.0, 9.911, 0.0], [0.0, 4.245, 0.0], [4.015, 5.667, 2.007], [-2.007, 7.089, 2.007], [0.0, 5.667, 2.007], [2.007, 7.089, 2.007], [-2.007, 8.5, 4.015], [2.007, 8.5, 4.015], [0.0, 9.911, 4.015], [0.0, 4.245, 4.015], [4.015, 5.667, 6.022], [-2.007, 7.089, 6.022], [0.0, 5.667, 6.022], [2.007, 7.089, 6.022], [-0.003, 4.201, 8.003], [0.005, 9.932, 8.035], [-1.99, 8.5, 8.015], [1.992, 8.483, 8.065], [0.05, 11.435, 9.959], [0.037, 5.553, 10.03], [-1.91, 7.116, 10.012], [1.953, 7.101, 10.126], [-0.045, 3.916, 11.923], [0.233, 10.335, 12.181], [-1.784, 8.381, 12.157], [0.886, 7.843, 12.352], [-0.473, 1.511, 12.383], [-1.491, 4.258, 13.98], [2.57, 4.559, 14.216], [0.566, 3.018, 14.292], [-3.445, 5.836, 14.39], [-1.372, 7.242, 14.42], [2.366, 7.268, 14.398], [0.441, 5.641, 14.684], [0.457, 8.844, 14.895], [0.493, 1.562, 16.546], [-1.483, 5.8, 16.582], [-1.505, 8.618, 16.635], [-1.503, 3.016, 16.593], [2.498, 5.791, 16.613], [0.509, 4.276, 16.741], [0.517, 7.194, 16.772], [0.483, 10.211, 16.869], [0.483, 2.92, 18.824], [0.503, 5.779, 18.942], [-1.479, 7.214, 18.874], [2.477, 7.2, 18.855], [0.504, 8.647, 19.019], [2.488, 4.356, 18.903], [-1.507, 4.389, 18.874], [-3.528, 5.825, 18.916], [0.486, 4.362, 21.06], [0.508, 7.233, 21.145], [-1.52, 8.625, 21.203], [-1.504, 2.955, 21.181], [0.492, 10.042, 21.175], [2.488, 5.779, 21.193], [-1.505, 5.796, 21.163], [0.492, 1.51, 21.034]]}}], "notes_on_the_results": {"notes": ["in cells 2, 3 and 4 the two interfaces together are rich in the semiconductor's anions, as the search could choose among a face's endings and add atoms; a real contact with fewer to draw on could have another barrier", "the chemical potentials given are in the middle of the range that the two crystals allow; the search could add or remove atoms at those, as if from a reservoir, and the interface energy includes what that gained; had the two crystals been their only source, with pure elements left over, the same cells would give about 0.9 J/m², or less if those elements reacted in turn", "in 2 of its 4 cells the two crystals have mixed, so the interface isn't abrupt: the barrier there is that of the mixed layer found, and not of the contact's own crystal and face, and the interface energy includes the heat of that reaction, as far as this thin cell and short search let it go"]}, "run_times": ["structure search with the learned potential PET-MAD, 5 runs (106 to 221 atoms): 441 to 1,013 s each on 16 vCPUs (AMD EPYC).", "r²SCAN relaxation in our DFT code, 2 runs (205 to 221 atoms): 212 to 239 s each on 60 vCPUs (AMD EPYC, Intel Xeon).", "r²SCAN single point in our DFT code (205 atoms): 412 s on 60 vCPUs (AMD EPYC).", "r²SCAN relaxation in our DFT code, 2 runs (106 to 143 atoms): 177 to 196 s each on 16 vCPUs (AMD EPYC, Intel Xeon).", "r²SCAN single point in our DFT code, 2 runs (106 to 143 atoms): 170 to 206 s each on 16 vCPUs (AMD EPYC).", "r²SCAN single point in our DFT code (221 atoms): 377 s on 60 vCPUs (AMD EPYC)."]}